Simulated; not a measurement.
{"material": "amorphous SiO₂/largely crystalline HfO₂ with an oxide layer of 50% Be and 50% Zr", "family": "dipole layers between amorphous silica and largely crystalline hafnia", "design": {"dopant": "Zr", "codopant": "Be", "share": 50}, "added_cations_1e14_per_cm2": {"Be": 3.63, "Zr": 3.63}, "method": "Learned potentials made this structure. NEP89 quenched the two films, and PET-MAD relaxed them, and then, with every mass set to 25 u, melted the middle of the stack at 5000 K, held it at 3200 K for 4.5 ps, cooled it to 1400 K in 9 ps and then to 100 K, and relaxed it. r²SCAN at 500 eV (PAW, Γ point, dipole correction) then relaxed it for up to 12 steps, towards 0.12 eV/Å. Atoms tagged 0 stayed where the potentials put them, and those tagged 2 moved as one body. The undoped stacks' and crystalline oxides' values were calculated beforehand in the DFT code, with the same PAW files. A threshold shift is the vacuum step of a blank, which is the same stack with a layer of HfO₂, less this stack's.", "check_against_measurements": "This method missed its check: for six elements, differences between mean shifts were 0.32 V off, where 0.25 was allowed and predicting no change gives 0.44. That supports a large change's direction, and not its size. The other quantities are unchecked. No measured shift was compared for Be. No measured shift was compared for Zr.", "limits": "There is no silicon channel, gate metal or fixed charge, and the layer was put at the interface by hand. The potentials have no explicit long-range electrostatics. PET-MAD's energies favour large dipoles more than r²SCAN's do, so it probably exaggerates differences between layers. The slab's free faces can set its gap. The melt's height is fixed by an assumed volume for each oxide, which the added thickness mostly repeats.", "note": "This is one small glass. Its step scatters from glass to glass by 0.6 to 1.2 V, depending on the layer, so only the mean of many is a prediction. A state's shares are as the DFT code divides it among the atoms, and another division would give other shares.", "zero_of_the_shifts": "The blank only adds HfO₂ to HfO₂, which should shift nothing, yet its vacuum step lies 0.26 ± 0.05 V from that of the stack with no layer, for an unknown cause. So the zero of these shifts is unsure by about that much, and those from the blank were mostly more negative than the measured ones.", "threshold_shift_of_all_cells_V": {"mean": 0.034, "standard_error": 0.067, "cells": 128, "mean_from_the_stack_with_no_layer": 0.299}, "r2SCAN": {"vacuum_step_hafnia_less_silica_eV": -1.277, "slab_gap_eV": 4.219, "highest_filled_state_shares": {"O": 0.94, "Si": 0.0, "Hf": 0.04, "Zr": 0.01, "Be": 0.01}, "lowest_empty_state_shares": {"O": 0.39, "Si": 0.0, "Hf": 0.58, "Zr": 0.03, "Be": 0.0}, "threshold_shift_V": -0.403, "largest_force_left_eV_per_angstrom": 0.15, "dopants": {"Be": {"effective_coordination_number": 2.89, "oxygen_bond_angstrom": 1.536, "share_of_its_oxygens_on_Si": 0.36, "share_of_its_oxygens_on_Hf": 0.82}, "Zr": {"effective_coordination_number": 5.13, "oxygen_bond_angstrom": 2.07, "share_of_its_oxygens_on_Si": 0.33, "share_of_its_oxygens_on_Hf": 0.61}}, "Si_O_Si_bridges": 41, "oxygens_on_one_Si": 14, "O_O_bonds": 0}, "structure_from_the_learned_potentials": {"cell_angstrom": [10.5, 10.5, 29.0], "elements": "O O Si O O Si O Si Si O O O Si O O O O O O O O O O Si O O O O O Si Si O Si Si O O O O Si O O O O Si Si O Si Si Si O O Si Si O Si O O O Si O O O Si O Si O O Si O O O Si O O Hf O O O Hf O Hf O O O O O O Hf O O Hf O O O O O Hf O Hf O Hf O Hf O Hf Hf O Hf Hf Hf O Hf O O Hf O O Hf O Hf O Hf O O O O O O O O Hf Hf O Hf O O O O Hf O Hf O O O Zr Be Zr Be O O Be Be O O O O Zr Zr O O O O O O", "tags": "10111001000001111011110001100110010111100010001010000010110100100001101012122121121112211211112112221122221222212121212211221221111211122221121211111111111111111111", "positions_angstrom": [[6.534, 7.132, 11.416], [4.267, 9.809, 9.044], [2.074, 2.632, 10.722], [4.676, 9.504, 17.52], [0.688, 2.268, 11.505], [1.011, 0.326, 6.997], [6.202, 9.382, 7.124], [6.675, 10.315, 11.812], [4.406, 6.244, 7.466], [1.91, 1.123, 5.895], [3.037, 5.492, 7.856], [6.726, 3.792, 5.436], [10.164, 8.204, 6.884], [1.216, 6.787, 10.278], [6.7, 0.151, 13.374], [8.144, 0.434, 15.616], [8.562, 2.898, 11.89], [7.624, 4.59, 7.854], [2.2, 9.224, 10.642], [8.488, 2.439, 17.613], [0.123, 4.595, 12.34], [2.711, 1.239, 10.195], [8.337, 10.475, 8.114], [10.288, 6.881, 9.426], [7.386, 8.302, 9.163], [1.822, 3.766, 9.569], [7.945, 9.343, 11.457], [5.408, 3.419, 7.718], [9.9, 5.67, 8.42], [0.444, 8.053, 16.472], [1.879, 10.456, 15.808], [10.489, 1.35, 7.702], [3.357, 1.663, 6.422], [2.267, 7.695, 11.144], [8.288, 2.269, 6.782], [2.637, 2.633, 14.09], [1.794, 7.613, 12.733], [3.272, 3.222, 11.63], [7.767, 7.921, 10.677], [9.252, 4.658, 5.932], [2.946, 2.609, 7.703], [0.332, 9.541, 6.271], [1.131, 7.637, 15.067], [2.288, 4.052, 8.031], [7.985, 3.82, 6.464], [8.599, 2.178, 9.418], [7.611, 2.52, 10.637], [4.647, 9.438, 7.503], [2.787, 10.28, 9.563], [0.233, 6.815, 6.249], [1.908, 10.267, 8.221], [6.268, 4.406, 8.707], [8.918, 1.454, 8.021], [4.84, 5.424, 6.1], [3.737, 3.387, 13.155], [10.433, 8.205, 8.498], [3.838, 7.252, 11.175], [6.604, 3.731, 10.145], [7.622, 9.087, 7.778], [9.137, 7.057, 10.574], [4.16, 0.255, 6.65], [5.475, 5.844, 8.674], [10.11, 3.062, 12.465], [4.175, 7.852, 7.256], [10.364, 5.351, 6.887], [8.543, 8.26, 6.725], [1.026, 4.237, 7.03], [5.15, 7.833, 11.968], [4.98, 7.682, 13.6], [4.233, 2.712, 5.506], [6.713, 1.2, 10.969], [5.255, 3.833, 6.121], [7.722, 3.001, 15.248], [6.65, 0.775, 23.504], [7.043, 2.378, 19.434], [6.653, 4.274, 23.514], [1.399, 0.773, 23.504], [5.24, 0.662, 15.822], [2.694, 9.515, 23.135], [5.199, 2.79, 13.543], [6.431, 1.636, 14.604], [9.42, 2.523, 21.745], [0.484, 0.492, 15.3], [10.066, 2.618, 14.015], [8.868, 5.5, 16.549], [9.091, 7.775, 23.556], [6.698, 6.021, 21.552], [1.261, 2.597, 19.158], [7.8, 4.281, 19.161], [6.695, 9.525, 21.547], [1.358, 6.237, 19.353], [0.071, 7.802, 19.985], [2.62, 8.065, 19.473], [6.007, 5.536, 17.653], [6.699, 2.531, 21.55], [9.262, 6.64, 13.795], [4.365, 1.117, 17.745], [1.447, 6.019, 21.552], [2.697, 2.519, 23.138], [6.651, 7.776, 23.505], [4.32, 9.197, 19.436], [4.138, 7.353, 16.019], [7.946, 9.521, 23.13], [4.167, 9.517, 21.745], [0.033, 0.773, 22.03], [7.947, 2.521, 23.134], [5.398, 7.618, 19.914], [7.947, 6.022, 23.137], [2.695, 6.016, 23.14], [0.032, 7.772, 22.031], [3.84, 7.769, 23.562], [4.416, 4.388, 18.223], [3.845, 4.267, 23.564], [0.548, 6.984, 17.648], [5.281, 7.769, 22.034], [5.349, 4.294, 19.973], [4.169, 6.019, 21.751], [8.113, 6.795, 15.32], [1.398, 7.768, 23.507], [0.036, 4.272, 22.035], [9.728, 9.562, 18.527], [1.199, 9.518, 19.273], [9.091, 0.769, 23.555], [9.418, 9.523, 21.739], [3.142, 2.757, 18.46], [3.839, 0.764, 23.558], [1.449, 2.529, 21.551], [2.8, 0.196, 19.048], [8.09, 0.857, 19.798], [0.541, 4.343, 19.764], [4.681, 5.81, 14.958], [5.286, 4.271, 22.038], [2.882, 5.505, 18.486], [4.968, 9.026, 15.476], [2.832, 9.586, 14.749], [4.172, 2.521, 21.751], [1.445, 9.52, 21.548], [9.095, 4.27, 23.558], [5.281, 0.769, 22.032], [0.256, 0.9, 19.801], [6.836, 6.074, 19.471], [1.402, 4.272, 23.512], [8.139, 7.311, 18.911], [9.419, 6.022, 21.748], [7.541, 4.144, 16.956], [8.202, 9.46, 15.86], [9.498, 1.866, 15.833], [9.315, 8.166, 19.052], [5.268, 0.716, 19.658], [1.139, 4.874, 15.161], [9.321, 0.34, 19.235], [2.056, 8.38, 14.099], [9.39, 8.419, 16.086], [2.76, 1.141, 16.44], [0.653, 2.654, 17.226], [1.412, 9.335, 17.008], [0.583, 5.979, 13.633], [2.119, 3.333, 15.83], [5.757, 2.672, 17.75], [3.931, 4.266, 16.145], [3.677, 4.999, 13.458], [5.32, 9.423, 11.599], [6.602, 5.511, 15.054], [6.934, 8.535, 15.61]]}, "structure_after_r2SCAN": {"cell_angstrom": [10.5, 10.5, 29.0], "elements": "O O Si O O Si O Si Si O O O Si O O O O O O O O O O Si O O O O O Si Si O Si Si O O O O Si O O O O Si Si O Si Si Si O O Si Si O Si O O O Si O O O Si O Si O O Si O O O Si O O Hf O O O Hf O Hf O O O O O O Hf O O Hf O O O O O Hf O Hf O Hf O Hf O Hf Hf O Hf Hf Hf O Hf O O Hf O O Hf O Hf O Hf O O O O O O O O Hf Hf O Hf O O O O Hf O Hf O O O Zr Be Zr Be O O Be Be O O O O Zr Zr O O O O O O", "tags": "10111001000001111011110001100110010111100010001010000010110100100001101012122121121112211211112112221122221222212121212211221221111211122221121211111111111111111111", "positions_angstrom": [[6.508, 7.173, 11.404], [4.267, 9.809, 9.044], [2.06, 2.692, 10.697], [4.203, 9.812, 17.304], [0.719, 2.444, 11.593], [1.011, 0.326, 6.997], [6.202, 9.382, 7.124], [6.615, 10.358, 11.768], [4.406, 6.244, 7.466], [1.91, 1.123, 5.895], [3.037, 5.492, 7.856], [6.726, 3.792, 5.436], [10.164, 8.204, 6.884], [1.214, 6.78, 10.263], [6.534, 0.229, 13.32], [7.808, 0.657, 15.628], [8.554, 2.813, 11.943], [7.624, 4.59, 7.854], [2.176, 9.25, 10.594], [8.139, 2.72, 17.503], [-0.184, 4.815, 12.126], [2.639, 1.258, 10.21], [8.337, 10.475, 8.114], [10.288, 6.881, 9.426], [7.386, 8.302, 9.163], [1.728, 3.771, 9.524], [7.906, 9.39, 11.464], [5.408, 3.419, 7.718], [9.9, 5.67, 8.42], [0.065, 8.316, 16.234], [1.497, 10.713, 15.592], [10.489, 1.35, 7.702], [3.357, 1.663, 6.422], [2.267, 7.729, 11.081], [8.288, 2.269, 6.782], [2.548, 2.867, 13.825], [1.728, 7.741, 12.635], [3.341, 3.346, 11.424], [7.756, 7.958, 10.691], [9.252, 4.658, 5.932], [2.946, 2.609, 7.703], [0.332, 9.541, 6.271], [0.66, 8.01, 14.772], [2.288, 4.052, 8.031], [7.985, 3.82, 6.464], [8.599, 2.178, 9.418], [7.617, 2.528, 10.64], [4.647, 9.438, 7.503], [2.789, 10.314, 9.553], [0.233, 6.815, 6.249], [1.908, 10.267, 8.221], [6.268, 4.406, 8.707], [8.918, 1.454, 8.021], [4.84, 5.424, 6.1], [3.728, 3.58, 12.963], [10.433, 8.205, 8.498], [3.823, 7.28, 11.084], [6.638, 3.759, 10.15], [7.622, 9.087, 7.778], [9.159, 7.12, 10.6], [4.16, 0.255, 6.65], [5.475, 5.844, 8.674], [10.075, 3.25, 12.454], [4.175, 7.852, 7.256], [10.364, 5.351, 6.887], [8.543, 8.26, 6.725], [1.026, 4.237, 7.03], [5.109, 7.888, 11.894], [4.87, 7.838, 13.509], [4.233, 2.712, 5.506], [6.682, 1.228, 10.913], [5.255, 3.833, 6.121], [7.552, 3.203, 15.058], [6.182, 1.143, 23.253], [6.583, 2.718, 19.213], [6.185, 4.643, 23.263], [0.931, 1.141, 23.254], [4.877, 0.916, 15.61], [2.226, 9.884, 22.885], [5.148, 2.935, 13.372], [6.249, 1.759, 14.503], [8.952, 2.891, 21.494], [0.079, 0.711, 15.103], [10.181, 3.043, 14.083], [8.493, 5.8, 16.347], [8.623, 8.143, 23.306], [6.23, 6.39, 21.302], [0.864, 2.957, 18.937], [7.347, 4.647, 18.876], [6.227, 9.893, 21.296], [0.913, 6.576, 19.128], [-0.417, 8.157, 19.707], [2.132, 8.431, 19.277], [5.524, 5.853, 17.376], [6.231, 2.899, 21.3], [8.809, 6.944, 13.558], [3.939, 1.45, 17.493], [0.979, 6.387, 21.302], [2.229, 2.887, 22.888], [6.183, 8.144, 23.255], [3.825, 9.538, 19.213], [3.632, 7.65, 15.755], [7.478, 9.89, 22.88], [3.699, 9.886, 21.494], [-0.435, 1.141, 21.78], [7.479, 2.889, 22.884], [4.925, 7.974, 19.666], [7.479, 6.39, 22.887], [2.227, 6.385, 22.889], [-0.436, 8.14, 21.781], [3.372, 8.137, 23.312], [3.943, 4.684, 17.988], [3.377, 4.635, 23.314], [0.239, 7.201, 17.35], [4.813, 8.137, 21.784], [4.942, 4.61, 19.721], [3.701, 6.387, 21.501], [7.702, 7.073, 15.121], [0.93, 8.137, 23.257], [-0.432, 4.64, 21.784], [9.231, 9.969, 18.294], [0.721, 9.89, 19.038], [8.623, 1.137, 23.305], [8.95, 9.891, 21.488], [2.758, 3.04, 18.332], [3.371, 1.132, 23.307], [0.981, 2.897, 21.3], [2.331, 0.536, 18.803], [7.624, 1.21, 19.662], [0.092, 4.683, 19.518], [4.338, 6.034, 14.881], [4.818, 4.639, 21.788], [2.559, 5.867, 18.515], [4.59, 9.288, 15.327], [2.49, 9.86, 14.558], [3.703, 2.89, 21.5], [0.977, 9.888, 21.298], [8.626, 4.638, 23.308], [4.812, 1.137, 21.782], [-0.205, 1.296, 19.543], [6.338, 6.434, 19.199], [0.934, 4.64, 23.262], [7.643, 7.695, 18.67], [8.951, 6.39, 21.498], [7.166, 4.448, 16.74], [7.817, 9.674, 15.866], [9.174, 2.116, 15.793], [8.806, 8.575, 18.837], [4.818, 1.09, 19.409], [0.924, 5.356, 14.729], [8.844, 0.774, 18.995], [1.807, 8.587, 13.969], [8.99, 8.638, 15.95], [2.336, 1.436, 16.207], [0.301, 3.004, 16.968], [1.01, 9.601, 16.802], [0.157, 6.371, 13.274], [1.571, 3.618, 15.33], [5.364, 2.992, 17.457], [3.36, 4.559, 15.96], [3.707, 5.183, 13.228], [5.286, 9.465, 11.479], [6.268, 5.673, 14.944], [6.542, 8.777, 15.593]]}, "run_times": ["melt and quench of 2 cells with the learned potential PET-MAD, 64 runs (164 atoms): 2,131 to 5,766 s each on 4 vCPUs (AMD EPYC, Intel Xeon).", "r²SCAN relaxation, 128 runs (164 atoms): 101 to 643 s each on 16 vCPUs (AMD EPYC, Intel Xeon).", "HSE06 single point, 4 runs (164 atoms): 531 to 794 s each on 16 vCPUs (AMD EPYC, Intel Xeon)."]}